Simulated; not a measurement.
{"title": "AsH₂C(CH₃)₃(g) → AsHC(CH₃)₃* + H*, at the two atoms of one dimer (bare As and bare As) on InAs(001)-β2(2×4)", "sort": "dissociative adsorption", "process": "epitaxy on InAs from the vapour, or its doping, pretreatment or contamination", "equation": "AsH₂C(CH₃)₃(g) → AsHC(CH₃)₃* + H*", "surface": "InAs(001)-β2(2×4): two As dimers on top and one in a trench. It is clean. The site is the two atoms of one dimer (As and As), which are bare. That dimer is a top one. In the equation, * marks a group on the surface.", "molecules": ["tert-butylarsine"], "series": [{"series": "dissociative adsorption, as the crystal changes (reaction: AsH₂C(CH₃)₃(g) → AsHC(CH₃)₃* + H*; face: (001)-β2(2×4); cover of the other sites: none; at the two atoms of one dimer (bare As and bare As))", "what_changes": "the crystal", "here": "InAs"}, {"series": "dissociative adsorption, as the reaction changes (crystal: InAs; face: (001)-β2(2×4); cover of the other sites: none; at the two atoms of one dimer (bare As and bare As))", "what_changes": "the reaction", "here": "AsH₂C(CH₃)₃(g) → AsHC(CH₃)₃* + H*"}, {"series": "dissociative adsorption, as the face changes (reaction: AsH₂C(CH₃)₃(g) → AsHC(CH₃)₃* + H*; crystal: InAs; cover of the other sites: none)", "what_changes": "the face", "here": "(001)-β2(2×4), at the two atoms of one dimer (bare As and bare As)"}, {"series": "dissociative adsorption, as the site changes (reaction: AsH₂C(CH₃)₃(g) → AsHC(CH₃)₃* + H*; crystal: InAs; face: (001)-β2(2×4); cover of the other sites: none)", "what_changes": "the site", "here": "at the two atoms of one dimer (bare As and bare As)"}], "method": {"slab": "The slab has 7 atomic layers, and was built at the bulk's r²SCAN+rVV10 lattice constants. Its lowest two layers are held, as is the underside's ending of H on three dangling bonds in four. The top's reconstruction and cover were chosen, and weren't tested against others. For this record DFT relaxed all but the 56 held atoms of the slab's 124 (In₄₄As₅₆H₂₄), in a periodic cell of 17.20 by 17.20 Å at 90° (2.96 nm²) that is 30 Å high.", "dft": "Plane-wave PAW DFT in our DFT code, with a cutoff of 510 eV (around which the plane waves fade out), the single k-point (0.25, 0.25), Gaussian smearing of 0.02 eV and a dipole correction. Each gas is one molecule in a box, at the same cutoff. Structures were converged on r²SCAN+rVV10's own forces, to 0.03 eV/Å unless a doubt says otherwise, by our optimiser, in which a learned potential only chooses the next point. Each energy is then a single point with a search for lower electronic states, magnetic ones included. The values in HSE06-D3(BJ), rev-vdW-DF2 and RPBE are such single points on r²SCAN+rVV10's structures, and not those methods' own minima or saddles. RPBE has no dispersion term, so can put a state that dispersion binds, as it does a large adsorbed molecule, far too high.", "search": "Paths were searched with the potential PET-MAD (PET-MAD-S 1.6, learned from r²SCAN without spin), with D3(BJ) added. From 2 choices of reacting atoms it relaxed 112 poses with the bonds half made, tried to climb from 16 of them to saddles, and drove the bonds from 10 other starts, and found 15 paths, repeats included. 4 of the lowest paths were then tried in DFT. The record gives one that runs downhill from the gas if there is one, and otherwise the lowest, preferring those without side reactions. Each saddle has a negative curvature in DFT, and was followed down on both sides. A lower path, or another reaction altogether, may exist. Any barrier between the gas and the path's start wasn't searched for in DFT.", "zero_point_terms": "They are harmonic, from the vibrations of 10 atoms at and around the reacting bonds, with all the others held. Each is for r²SCAN+rVV10's own states, and needn't suit a method whose value is between others. None is given for a value whose free molecule isn't wholly among those atoms.", "warnings": "The optimiser's points go through the program's interface for dynamics, which can warn of a trajectory's energy whenever the search jumps to an unrelated structure. A real change of electronic state at a given structure shows against its single point, and is then listed as a doubt."}, "known_errors": ["This sort of step missed our check against measurements. Against 3 measured activation energies of hydrides' and HCl's sticking on Si(001) and Ge(001), with zero-point terms added and the lowest of our mechanisms for each, r²SCAN+rVV10 was off by 0.33 eV on average (98% of their mean size), and too low in each. On the same structures the error was 0.26 eV (77%) in HSE06-D3(BJ), 0.21 eV (62%) in rev-vdW-DF2, 0.19 eV (57%) in RPBE. An apparent activation energy of sticking is only a rough measure of the saddle's energy from the gas.", "In 94 random steps of this kind, a second search with two to four times the tries found a path more than 0.1 eV lower, or one with no barrier, in 6, where barriers averaged 1.0 eV. Six slower ones hadn't ended, and neither search can find a mechanism that wasn't among its routes.", "On our structures, mostly of non-metals, VASP's single points repeated 133 of r²SCAN+rVV10's barriers to 0.008 eV on average (1% of their mean size), and 159 reaction energies to 0.012 eV (1%). A finer k-mesh moved such values by under 0.01 eV on average (under 1%), and by 0.17 eV at most.", "Energies are electronic ones, extrapolated to no smearing, with no zero-point, thermal or entropy terms and no spin–orbit coupling. They hold for this slab and coverage, and the slab's size wasn't varied for this case."], "doubts": ["Some of these results are doubtful; see the notes after them."], "reacting_bonds": {"site_and_mechanism": "AsHC(CH₃)₃ goes to a surface As atom and H to the other", "bonds_to_form": ["As125–As6", "H139–As4"], "bonds_to_break": ["As125–H139"], "bonds_free_to_break_or_stay": ["As4–As6"]}, "outcome": "Two saddles were found on the path.", "values": [{"quantity": "barrier", "definition": "The energy of saddle 2 less that of the adsorbed complex. It's the path's largest rise from a minimum to a later saddle. The path itself starts 0.12 eV above the latter, and no barrier between those two was calculated.", "eV": {"r²SCAN+rVV10": 1.27, "HSE06-D3(BJ)": 1.35, "rev-vdW-DF2": 1.09, "RPBE": 1.08}, "agreement": "The slab's 3 methods with dispersion span 0.26 eV, or 20% of r²SCAN+rVV10's value.", "zero_point_term_to_add_eV": {"r²SCAN+rVV10": -0.03}}, {"quantity": "saddle's energy from the gas", "definition": "The energy of saddle 2 less that of the reactants apart. It's negative where the saddle lies below the gas's level.", "eV": {"r²SCAN+rVV10": 0.25, "HSE06-D3(BJ)": 0.07, "rev-vdW-DF2": 0.27, "RPBE": 1.06}, "agreement": "The slab's 3 methods with dispersion agree on the sign, and span 0.20 eV, or 80% of r²SCAN+rVV10's value. RPBE, without dispersion, has the same sign as r²SCAN+rVV10."}, {"quantity": "reverse barrier", "definition": "The energy of saddle 1 less that of intermediate 1. It's the largest such rise on the way back from the path's end.", "eV": {"r²SCAN+rVV10": 0.97, "HSE06-D3(BJ)": 1.08, "rev-vdW-DF2": 0.91, "RPBE": 0.73}, "agreement": "The slab's 3 methods with dispersion span 0.17 eV, or 18% of r²SCAN+rVV10's value.", "zero_point_term_to_add_eV": {"r²SCAN+rVV10": -0.09}}, {"quantity": "adsorption energy", "definition": "The energy of the adsorbed complex less that of the reactants apart. It's negative where the gas binds, before it reacts. Only places near the reacting sites were searched.", "eV": {"r²SCAN+rVV10": -1.02, "HSE06-D3(BJ)": -1.28, "rev-vdW-DF2": -0.82, "RPBE": -0.02}, "agreement": "The slab's 3 methods with dispersion agree on the sign, and span 0.46 eV, or 45% of r²SCAN+rVV10's value."}, {"quantity": "reaction energy", "definition": "The energy of the path's end less that of the reactants apart. It's negative where the step releases energy. The product is the minimum in which this path ends, and may not be the lowest.", "eV": {"r²SCAN+rVV10": -0.36, "HSE06-D3(BJ)": -0.58, "rev-vdW-DF2": -0.23, "RPBE": 0.53}, "agreement": "The slab's 3 methods with dispersion agree on the sign, and span 0.35 eV, or 97% of r²SCAN+rVV10's value. RPBE, without dispersion, has the opposite sign to r²SCAN+rVV10."}, {"quantity": "reaction energy to the lowest product found", "definition": "The same equation's energy, to the lowest product of a separate search over sites and conformers, which a learned potential proposed and DFT relaxed. No path to that product was calculated. This case's series take this value. Its route or site, before it relaxed: AsHC(CH₃)₃ goes to a surface As atom and H to the other. In it As4 is bonded to As125, In14 and In13; As6 is bonded to H139, In17 and In16; As125 is bonded to H140, C126 and As4; H139 is bonded to As6.", "eV": {"r²SCAN+rVV10": -0.98, "HSE06-D3(BJ)": -1.26, "rev-vdW-DF2": -0.79, "RPBE": 0.07}, "agreement": "The slab's 3 methods with dispersion agree on the sign, and span 0.47 eV, or 48% of r²SCAN+rVV10's value. RPBE, without dispersion, has the opposite sign to r²SCAN+rVV10."}], "rate_constants": {"about": "log₁₀ of rates in s⁻¹ over one saddle at one site, by harmonic transition-state theory. Each takes its method's energies, and r²SCAN+rVV10's quantum vibrations of the atoms that the zero-point terms cover, with those under 50 cm⁻¹ raised to that. The spread is that of the methods with dispersion. It isn't the whole error, since tunnelling, other paths, anharmonic motion and the other atoms' entropy are left out. None is given where a barrier is too low for the theory, or from a molecule that the method binds by under 3kT. They haven't been checked against measurements, and aren't rates of growth or etching.", "tables": [{"of": "From the adsorbed complex over saddle 2. The molecule can desorb instead, so this doesn't rank gases by how readily they react.", "rates": [{"celsius": 400, "log10_per_second": {"r²SCAN+rVV10": 3.1, "HSE06-D3(BJ)": 2.5, "rev-vdW-DF2": 4.5, "RPBE": null}, "spread_in_decades": 2.0}, {"celsius": 550, "log10_per_second": {"r²SCAN+rVV10": 4.8, "HSE06-D3(BJ)": 4.3, "rev-vdW-DF2": 5.9, "RPBE": null}, "spread_in_decades": 1.6}, {"celsius": 700, "log10_per_second": {"r²SCAN+rVV10": 6.0, "HSE06-D3(BJ)": 5.6, "rev-vdW-DF2": 6.9, "RPBE": null}, "spread_in_decades": 1.3}]}, {"of": "Backwards from intermediate 1 over saddle 1.", "rates": [{"celsius": 400, "log10_per_second": {"r²SCAN+rVV10": 6.2, "HSE06-D3(BJ)": 5.4, "rev-vdW-DF2": 6.7, "RPBE": 8.0}, "spread_in_decades": 1.3}, {"celsius": 550, "log10_per_second": {"r²SCAN+rVV10": 7.4, "HSE06-D3(BJ)": 6.8, "rev-vdW-DF2": 7.8, "RPBE": 8.9}, "spread_in_decades": 1.0}, {"celsius": 700, "log10_per_second": {"r²SCAN+rVV10": 8.3, "HSE06-D3(BJ)": 7.8, "rev-vdW-DF2": 8.6, "RPBE": 9.6}, "spread_in_decades": 0.8}]}]}, "notes": ["The first path began above the adsorbed complex, and had its top at +0.45 eV from the reactants apart in r²SCAN+rVV10. So the potential also drove the step's bonds from that complex, and DFT tried the lowest of those paths. This record gives the second path. The first's last energy is -0.36 eV."], "states": {"about": "All of these are r²SCAN+rVV10's, unless a key names another method. An atom's number is its place in the cell, and a bonded neighbour is any atom within about 1.3 times the sum of the covalent radii, which at a saddle can be a mere contact. Energies count from the surface before the step, with any arriving gas far away. An imaginary wavenumber is from DFT's curvature along a direction that the optimiser's model gave, so its size is a lower limit. Stiff vibrations are the harmonic ones above 1300 cm⁻¹, of the atoms around the reacting bonds alone. Bader's charges are left out where their basins were doubtful, and on a slab with covalent bonds between like atoms, where their signs can mislead. Löwdin's are on another scale, and are too positive by the electrons that their orbitals miss, as their mean shows. A slab's gap and edges are those of the whole thin slab at its k-points, surface states and underside included, so they aren't the material's own. Those points omit Γ, so they can overstate even the slab's gap, and serve only to compare states. Where a molecule has no bound empty level, its LUMO is a state of its box. The dipole is the whole cell's, and is positive where its positive end is on top.", "in_order": [{"state": "the surface before the step", "is": "a minimum", "lengths_Å": {"As4–As6": 2.48}, "bonded_neighbours_Å": {"As4": "As6 2.48, In14 2.59, In13 2.71", "As6": "As4 2.48, In17 2.59, In16 2.72"}, "loewdin_charges_e": {"As4": -0.12, "As6": -0.12, "mean of all atoms": 0.03}, "gap_eV": {"r²SCAN+rVV10": 1.1, "HSE06-D3(BJ)": 1.47}, "band_edges_from_the_vacuum_eV": {"r²SCAN+rVV10": {"highest_filled": -5.26, "lowest_empty": -4.15}, "HSE06-D3(BJ)": {"highest_filled": -5.45, "lowest_empty": -3.98}}, "dipole_e_Å": -0.65}, {"state": "the arriving gas", "is": "a molecule of AsC₄H₁₁", "lengths_Å": {"As125–H139": 1.52}, "stiff_vibrations_per_cm": [2159, 2173], "bonded_neighbours_Å": {"As125": "H140 1.52, H139 1.52, C126 2.01", "H139": "As125 1.52"}, "loewdin_charges_e": {"As125": 0.2, "H139": 0.0, "mean of all atoms": 0.03}, "homo_lumo_gap_eV": {"r²SCAN+rVV10": 5.76, "HSE06-D3(BJ)": 5.99}}, {"state": "the adsorbed complex", "is": "a minimum off the path, the lowest that was found with the gas whole, which may lie at another site", "energy_eV": -1.02, "lengths_Å": {"As125–H139": 1.51, "As125–In14": 2.83, "H130–In17": 3.07}, "stiff_vibrations_per_cm": [2193, 2225], "bonded_neighbours_Å": {"In14": "As4 2.62, As31 2.63, As27 2.68, As125 2.83", "In17": "As6 2.59, As31 2.61, As35 2.65", "As125": "H140 1.51, H139 1.51, C126 1.99, In14 2.83", "H130": "C127 1.09", "H139": "As125 1.51"}, "loewdin_charges_e": {"In14": 0.24, "In17": 0.34, "As125": 0.4, "H130": 0.17, "H139": 0.02, "mean of all atoms": 0.03}, "gap_eV": {"r²SCAN+rVV10": 1.12, "HSE06-D3(BJ)": 1.49}, "dipole_e_Å": -0.21, "other_bonds_since_the_reactants": "In14–As125 formed"}, {"state": "the path's start", "is": "a minimum", "energy_eV": -0.9, "lengths_Å": {"As125–As6": 5.48, "H139–As4": 3.95, "As125–H139": 1.51, "As4–As6": 2.48}, "other_bonds_since_the_reactants": "In14–As125 formed"}, {"state": "saddle 1", "is": "a saddle", "energy_eV": 0.07, "lengths_Å": {"As125–As6": 4.33, "H139–As4": 1.79, "As125–H139": 1.85, "As4–As6": 2.47}, "angles_deg": {"H139–As125–As6": 38, "As4–As6–As125": 50, "As125–H139–As4": 131, "As6–As4–H139": 91}, "imaginary_wavenumber_per_cm": 654, "stiff_vibrations_per_cm": [2181], "bonded_neighbours_Å": {"As4": "H139 1.79, As6 2.47, In14 2.69, In13 2.72", "As6": "As4 2.47, In17 2.60, In16 2.71", "As125": "H140 1.51, H139 1.85, C126 2.02, In14 2.66", "H139": "As4 1.79, As125 1.85"}, "loewdin_charges_e": {"As4": -0.11, "As6": -0.13, "As125": 0.17, "H139": 0.06, "mean of all atoms": 0.03}, "gap_eV": {"r²SCAN+rVV10": 1.12, "HSE06-D3(BJ)": 1.49}, "dipole_e_Å": -0.33, "other_bonds_since_the_reactants": "In14–As125 formed"}, {"state": "intermediate 1", "is": "a minimum", "energy_eV": -0.91, "lengths_Å": {"As125–As6": 5.48, "H139–As4": 1.51, "As125–H139": 4.03, "As4–As6": 2.47}, "stiff_vibrations_per_cm": [2136, 2186], "bonded_neighbours_Å": {"As4": "H139 1.51, As6 2.47, In13 2.70, In14 2.73", "As6": "As4 2.47, In17 2.60, In16 2.72", "As125": "H140 1.52, C126 2.02, In14 2.63", "H139": "As4 1.51"}, "loewdin_charges_e": {"As4": 0.04, "As6": -0.13, "As125": 0.07, "H139": 0.05, "mean of all atoms": 0.03}, "gap_eV": {"r²SCAN+rVV10": 1.12, "HSE06-D3(BJ)": 1.49}, "dipole_e_Å": -0.45, "other_bonds_since_the_reactants": "In14–As125 formed"}, {"state": "saddle 2", "is": "a saddle", "energy_eV": 0.25, "lengths_Å": {"As125–As6": 2.83, "H139–As4": 1.51, "As125–H139": 3.23, "As4–As6": 2.46}, "angles_deg": {"H139–As125–As6": 59, "As4–As6–As125": 76, "As125–H139–As4": 78, "As6–As4–H139": 95}, "imaginary_wavenumber_per_cm": 121, "stiff_vibrations_per_cm": [2135, 2175], "bonded_neighbours_Å": {"As4": "H139 1.51, As6 2.46, In14 2.67, In13 2.69", "As6": "As4 2.46, As125 2.83, In17 2.62, In16 3.22", "As125": "H140 1.52, C126 2.01, In14 2.71, As6 2.83", "H139": "As4 1.51"}, "loewdin_charges_e": {"As4": 0.04, "As6": -0.01, "As125": 0.2, "H139": 0.04, "mean of all atoms": 0.03}, "gap_eV": {"r²SCAN+rVV10": 0.96, "HSE06-D3(BJ)": 1.24}, "dipole_e_Å": -0.12, "other_bonds_since_the_reactants": "In14–As125 formed"}, {"state": "the path's end", "is": "a minimum", "energy_eV": -0.36, "lengths_Å": {"As125–As6": 2.44, "H139–As4": 1.51, "As125–H139": 3.47, "As4–As6": 2.46}, "stiff_vibrations_per_cm": [2161, 2171], "bonded_neighbours_Å": {"As4": "H139 1.51, As6 2.46, In14 2.66, In13 2.75", "As6": "As125 2.44, As4 2.46, In17 2.80", "As125": "H140 1.52, C126 2.01, As6 2.44, In14 2.82", "H139": "As4 1.51"}, "loewdin_charges_e": {"As4": 0.03, "As6": -0.07, "As125": 0.34, "H139": 0.04, "mean of all atoms": 0.03}, "gap_eV": {"r²SCAN+rVV10": 1.07, "HSE06-D3(BJ)": 1.4}, "dipole_e_Å": 0.0, "other_bonds_since_the_reactants": "In14–As125 and In16–In17 formed, and As6–In16 parted"}]}, "structures": {"about": "Positions in Å of the reacting groups and the atoms that hold them, with the vacuum along +z. The slab is periodic in its plane, so two bonded atoms may be printed a cell apart. The minima and saddles are r²SCAN+rVV10's.", "the path's start": "As4 8.64 7.32 16.25; As6 8.65 9.81 16.27; In13 6.56 6.69 14.66; In14 10.42 6.58 14.47; In16 6.56 10.50 14.66; In17 10.20 10.56 14.33; As125 12.63 6.04 16.21; C126 14.39 6.92 16.55; C127 14.11 8.40 16.72; H128 13.45 8.59 17.57; H129 13.66 8.83 15.82; H130 15.05 8.94 16.90; C131 15.02 6.33 17.81; H132 15.18 5.25 17.72; H133 14.41 6.52 18.70; H134 16.00 6.79 17.97; C135 15.26 6.63 15.34; H136 15.50 5.57 15.25; H137 16.20 7.19 15.43; H138 14.79 6.96 14.41; H139 12.09 5.97 17.62; H140 13.06 4.59 16.11", "saddle 1": "As4 8.56 7.40 16.08; As6 8.65 9.86 16.26; In13 6.40 6.64 14.62; In14 10.56 6.64 14.46; In16 6.54 10.49 14.67; In17 10.22 10.59 14.32; As125 11.75 6.89 16.83; C126 13.64 7.52 17.15; C127 13.64 9.02 16.84; H128 12.98 9.56 17.51; H129 13.34 9.21 15.80; H130 14.65 9.42 16.96; C131 14.01 7.26 18.60; H132 14.01 6.19 18.83; H133 13.34 7.77 19.29; H134 15.03 7.64 18.79; C135 14.55 6.76 16.19; H136 14.53 5.69 16.37; H137 15.59 7.11 16.33; H138 14.28 6.94 15.15; H139 9.97 7.24 17.18; H140 11.85 5.46 17.30", "saddle 2": "As4 8.55 7.18 15.72; As6 9.27 9.37 16.58; In13 6.24 6.67 14.44; In14 10.84 6.56 14.51; In16 6.85 10.55 14.82; In17 10.03 10.49 14.34; As125 11.57 7.74 16.84; C126 13.35 8.57 17.22; C127 13.35 9.92 16.51; H128 12.57 10.58 16.91; H129 13.20 9.81 15.44; H130 14.31 10.42 16.65; C131 13.47 8.76 18.73; H132 13.47 7.80 19.25; H133 12.65 9.36 19.13; H134 14.41 9.27 18.96; C135 14.45 7.67 16.69; H136 14.44 6.69 17.17; H137 15.43 8.13 16.89; H138 14.37 7.53 15.61; H139 8.59 6.50 17.07; H140 11.57 6.61 17.86", "the path's end": "As4 8.71 6.98 15.89; As6 9.84 8.88 16.99; In13 6.35 6.67 14.52; In14 10.73 6.49 14.24; In16 6.77 10.65 14.53; In17 9.64 10.40 14.65; As125 11.86 7.59 16.57; C126 13.44 8.66 17.23; C127 13.36 10.02 16.55; H128 12.49 10.59 16.89; H129 13.33 9.93 15.46; H130 14.26 10.60 16.80; C131 13.34 8.79 18.74; H132 13.39 7.82 19.24; H133 12.41 9.28 19.05; H134 14.18 9.40 19.10; C135 14.69 7.89 16.82; H136 14.71 6.89 17.27; H137 15.57 8.43 17.17; H138 14.77 7.79 15.74; H139 8.82 5.97 17.01; H140 11.76 6.57 17.70"}, "notes_on_the_results": {"doubts": ["In the adsorbed complex the molecule is bonded to In14, outside the named site. So a value that counts from or to that complex isn't this site's own."]}, "run_times": ["relaxations with the learned potential PET-MAD and D3(BJ) (124 atoms): 26 s on 8 vCPUs (AMD EPYC).", "search for the step's paths with the learned potential PET-MAD and D3(BJ) (140 atoms): 2,668 s on 16 vCPUs (AMD EPYC).", "r²SCAN+rVV10 relaxation in our DFT code, with the learned potential PET-MAD choosing the steps, 7 runs (124 to 140 atoms): 196 to 563 s each on 16 vCPUs (AMD EPYC, Intel Xeon).", "r²SCAN+rVV10 single point in our DFT code, with a search for lower electronic states, 18 runs (124 to 140 atoms): 396 to 828 s each on 16 vCPUs (AMD EPYC, AMD EPYC 9755, Intel Xeon, Intel Xeon 6975P-C).", "r²SCAN+rVV10 relaxation of a molecule in our DFT code, with the learned potential PET-MAD choosing the steps (16 atoms): 36 s on 8 vCPUs (AMD EPYC).", "r²SCAN+rVV10 single point of a molecule in our DFT code, with a search for lower electronic states (16 atoms): 24 s on 8 vCPUs (AMD EPYC).", "r²SCAN+rVV10 search for saddles and their ends in our DFT code, with the learned potential PET-MAD choosing the steps, 2 runs (140 atoms): 6,402 to 8,340 s each on 16 vCPUs (AMD EPYC 9755, Intel Xeon).", "rev-vdW-DF2 single point of a molecule in our DFT code, with a search for lower electronic states (16 atoms): 18 s on 8 vCPUs (AMD EPYC).", "RPBE single point of a molecule in our DFT code, with a search for lower electronic states (16 atoms): 15 s on 8 vCPUs (AMD EPYC).", "HSE06-D3(BJ) single point of a molecule in our DFT code, with a search for lower electronic states (16 atoms): 27 s on 8 vCPUs (AMD EPYC).", "rev-vdW-DF2 single point in our DFT code, with a search for lower electronic states, 4 runs (124 to 140 atoms): 238 to 619 s each on 16 vCPUs (AMD EPYC, AMD EPYC 9755, Intel Xeon).", "RPBE single point in our DFT code, with a search for lower electronic states, 4 runs (124 to 140 atoms): 257 to 498 s each on 16 vCPUs (AMD EPYC, AMD EPYC 9755, Intel Xeon, Intel Xeon 6975P-C).", "HSE06-D3(BJ) single point in our DFT code, with a search for lower electronic states (124 atoms): 912 s on 32 vCPUs (AMD EPYC).", "rev-vdW-DF2 single points on 4 structures in our DFT code, with a search for lower electronic states, 2 runs (140 atoms): 1,895 to 2,065 s each on 16 vCPUs (AMD EPYC 9755, Intel Xeon).", "RPBE single points on 4 structures in our DFT code, with a search for lower electronic states, 2 runs (140 atoms): 1,281 to 1,867 s each on 16 vCPUs (AMD EPYC 9755, Intel Xeon).", "HSE06-D3(BJ) single points on 4 structures in our DFT code, with a search for lower electronic states (140 atoms): 6,947 s on 32 vCPUs (Intel Xeon).", "r²SCAN+rVV10 force constants by finite differences in our DFT code, 10 runs (124 to 140 atoms): 1,895 to 5,660 s each on 16 vCPUs (AMD EPYC, AMD EPYC 9755, Intel Xeon).", "r²SCAN+rVV10 force constants by finite differences in our DFT code (16 atoms): 74 s on 8 vCPUs (AMD EPYC).", "HSE06-D3(BJ) single point in our DFT code, with a search for lower electronic states, 3 runs (140 atoms): 47 to 49 s each on one H100.", "search for paths from the adsorbed complex with the learned potential PET-MAD and D3(BJ) (140 atoms): 2,504 s on 8 vCPUs (AMD EPYC).", "r²SCAN+rVV10 search for a saddle in our DFT code, with the learned potential PET-MAD choosing the steps (140 atoms): 930 s on 16 vCPUs (AMD EPYC 9755).", "HSE06-D3(BJ) single points on 4 structures in our DFT code, with a search for lower electronic states (140 atoms): 191 s on one H100.", "search for the lowest product with the learned potential PET-MAD and D3(BJ) (140 atoms): 746 s on 16 vCPUs (AMD EPYC)."]}